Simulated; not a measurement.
{"material": "amorphous Zr₀.₇Ti₀.₃O₁.₄₅N₀.₃₆ on Si", "family": "amorphous insulators on silicon, germanium and other cubic channels", "design": {"channel": "Si", "host": "Zr", "guest": "Ti", "share": 0.3, "nitrogen": 0.2}, "what": "one cell of amorphous Zr₀.₇Ti₀.₃O₁.₄₅N₀.₃₆", "formula": "Ti11Zr26N14O53", "method": "Quenched from the melt with the learned potential PET-MAD, which also gave the vibrations, and relaxed with its cell in r²SCAN (our DFT code). The gap with vibrations is from one snapshot, so its difference from the gap at rest is noisy. A gap is at Γ. It passes over one filled level for every 20 anions, and up to as many empty ones that are spread over fewer than ten atoms. The optical permittivity is from r²SCAN in VASP.", "check_against_measurements": {"summary": "This method failed its check, against internal photoemission from one group on 12 channels and photoemission from seven groups on silicon. Between channels, a change in the insulator's conduction edge over the channel's valence edge was 0.68 eV off (root mean square), where 0.5 was allowed and predicting no change gives 0.70. A change of insulator was 0.69 eV off for electrons, against 0.64, and 0.87 for holes, against 0.92. Without silica, both were about twice as far off as predicting no change. Against internal photoemission, the conduction edges of insulators other than silica lay 0.5 eV too low on silicon, on average, and 0.5 eV too high on germanium. Barriers for holes were 0.7 eV too high on average, and Al₂O₃'s and HfO₂'s on silicon 0.9 to 2.3 eV too high. Nine of the alloy channels weren't compared, SiGe among them. The channel's gap, which the barrier for electrons subtracts, is unchecked, as are the density, the permittivity and the bonds.", "properties": {}}, "caveats": ["By our own rule, a cell is partly crystallised if its cations' strongest Bragg peak is over half a perfect crystal's. Glassy ones have 0.15 to 0.4 of it, and some lie between.", "The hybrid's gaps of these glasses can miss those of real films by about 2 eV either way. Silica's is 9.9 eV against a measured 8.9 (Afanas'ev and Stesmans, 2000)."], "quench_ps": 13.8, "partly_crystallised": false, "density_g_cm3": 4.975, "optical_permittivity_zz": 5.54, "gap_ev": {"r2scan": 3.022, "hse06": 4.009, "dielectric_dependent_pbe0": 4.181, "dielectric_dependent_pbe0_with_vibrations": 3.659}, "cations": {"Ti": {"anions_around": 5.364, "median_bond_angstrom": 1.939}, "Zr": {"anions_around": 6.423, "median_bond_angstrom": 2.154}}, "largest_force_left_ev_angstrom": 0.057, "structure_from_learned_potential": {"lattice_angstrom": [[10.962, 0.0, 0.0], [0.0, 10.962, 0.0], [0.0, 0.0, 10.962]], "sites_fractional": [["Ti", 0.526, 0.3456, 0.3168], ["Ti", 0.2017, 0.4604, 0.3382], ["O", 0.6076, 0.0267, 0.2039], ["O", 0.2428, 0.8165, 0.2718], ["O", 0.1998, 0.1951, 0.5792], ["O", 0.5676, 0.3747, 0.4821], ["N", 0.5716, 0.1427, 0.8661], ["Zr", 0.1504, 0.2696, 0.9267], ["O", 0.5559, 0.3855, 0.8204], ["Zr", 0.9239, 0.7134, 0.3128], ["Ti", 0.4761, 0.9378, 0.2087], ["O", 0.3101, 0.3623, 0.855], ["Zr", 0.8691, 0.9061, 0.5539], ["Zr", 0.5709, 0.561, 0.866], ["Ti", 0.3208, 0.8445, 0.4189], ["Zr", 0.2647, 0.5413, 0.9372], ["O", 0.1951, 0.4485, 0.5093], ["O", 0.36, 0.7027, 0.5], ["O", 0.4298, 0.9452, 0.0064], ["N", 0.6323, 0.5818, 0.0423], ["O", 0.808, 0.844, 0.2146], ["Ti", 0.7838, 0.8276, 0.8141], ["Zr", 0.9681, 0.5661, 0.0368], ["O", 0.613, 0.6818, 0.5181], ["Zr", 0.7883, 0.0268, 0.2624], ["O", 0.7077, 0.1835, 0.5769], ["N", 0.0016, 0.0372, 0.5893], ["Zr", 0.5124, 0.9577, 0.8261], ["O", 0.8975, 0.7598, 0.6943], ["O", 0.796, 0.0785, 0.0551], ["O", 0.3011, 0.6532, 0.0923], ["O", 0.0189, 0.2086, 0.0382], ["O", 0.9448, 0.3047, 0.5632], ["O", 0.8182, 0.2374, 0.8322], ["Zr", 0.4863, 0.554, 0.4719], ["O", 0.4106, 0.2613, 0.6389], ["Zr", 0.7255, 0.4462, 0.1609], ["Zr", 0.7163, 0.7514, 0.0778], ["O", 0.3947, 0.2215, 0.3676], ["O", 0.4712, 0.825, 0.6923], ["N", 0.3029, 0.1839, 0.0156], ["N", 0.1669, 0.7972, 0.7018], ["Zr", 0.2623, 0.3743, 0.6635], ["Zr", 0.9991, 0.2469, 0.2268], ["O", 0.8269, 0.6117, 0.1779], ["O", 0.5324, 0.7752, 0.1756], ["O", 0.2062, 0.5544, 0.7506], ["Zr", 0.1611, 0.9828, 0.6856], ["O", 0.0674, 0.5812, 0.3613], ["O", 0.9172, 0.5006, 0.8763], ["O", 0.745, 0.4197, 0.6497], ["O", 0.0538, 0.3467, 0.3725], ["O", 0.6945, 0.6492, 0.766], ["Zr", 0.5845, 0.8797, 0.5441], ["O", 0.327, 0.0001, 0.8053], ["Zr", 0.5866, 0.2428, 0.6929], ["Zr", 0.4614, 0.2928, 0.9684], ["O", 0.1237, 0.4406, 0.0076], ["N", 0.8814, 0.1732, 0.3626], ["N", 0.7158, 0.9095, 0.6784], ["Zr", 0.9078, 0.3742, 0.7421], ["O", 0.9086, 0.3979, 0.1495], ["N", 0.5895, 0.5052, 0.2792], ["Ti", 0.2805, 0.018, 0.9745], ["O", 0.3204, 0.0353, 0.2088], ["O", 0.8464, 0.7303, 0.4758], ["O", 0.1324, 0.1325, 0.3385], ["O", 0.2026, 0.329, 0.2112], ["O", 0.9991, 0.8757, 0.3715], ["Ti", 0.1701, 0.7589, 0.0817], ["Zr", 0.0477, 0.6668, 0.7635], ["Zr", 0.3692, 0.1131, 0.5152], ["Zr", 0.9842, 0.0277, 0.9939], ["O", 0.4096, 0.6495, 0.8534], ["N", 0.2519, 0.9633, 0.5149], ["O", 0.855, 0.7197, 0.9619], ["O", 0.408, 0.517, 0.6344], ["N", 0.1137, 0.6731, 0.9449], ["N", 0.1453, 0.9312, 0.0604], ["O", 0.4622, 0.2803, 0.1601], ["O", 0.5089, 0.051, 0.6256], ["O", 0.0938, 0.3252, 0.7599], ["Zr", 0.4689, 0.5955, 0.1625], ["Ti", 0.0393, 0.1718, 0.4929], ["Ti", 0.3177, 0.2067, 0.2058], ["Zr", 0.1249, 0.9654, 0.2663], ["N", 0.9683, 0.5393, 0.6371], ["O", 0.6597, 0.3169, 0.033], ["O", 0.8967, 0.9404, 0.8626], ["O", 0.836, 0.4893, 0.4324], ["N", 0.4657, 0.928, 0.3894], ["O", 0.1201, 0.0811, 0.8646], ["Zr", 0.7701, 0.3037, 0.4626], ["Ti", 0.998, 0.4729, 0.4834], ["N", 0.3653, 0.5047, 0.3233], ["O", 0.0399, 0.7061, 0.1634], ["Ti", 0.7208, 0.1845, 0.9523], ["O", 0.6458, 0.8489, 0.9247], ["Zr", 0.3315, 0.6959, 0.6858], ["Zr", 0.7829, 0.6067, 0.6047], ["O", 0.4262, 0.4716, 0.0206], ["O", 0.9702, 0.039, 0.1874], ["O", 0.6838, 0.2911, 0.2858], ["O", 0.7347, 0.9525, 0.4327]]}, "structure_after_r2scan": {"lattice_angstrom": [[11.05, 0.058, -0.052], [0.058, 10.88, -0.075], [-0.052, -0.075, 10.945]], "sites_fractional": [["Ti", 0.5291, 0.3381, 0.3149], ["Ti", 0.2013, 0.4612, 0.3397], ["O", 0.6067, 0.0247, 0.2051], ["O", 0.2421, 0.8157, 0.2704], ["O", 0.1979, 0.1949, 0.5784], ["O", 0.5704, 0.3665, 0.4837], ["N", 0.5731, 0.1415, 0.8625], ["Zr", 0.1505, 0.2699, 0.9252], ["O", 0.5557, 0.3832, 0.8161], ["Zr", 0.9228, 0.7144, 0.3132], ["Ti", 0.4753, 0.9375, 0.2081], ["O", 0.3096, 0.3597, 0.8531], ["Zr", 0.8669, 0.9087, 0.5584], ["Zr", 0.5704, 0.56, 0.8651], ["Ti", 0.3206, 0.8409, 0.4176], ["Zr", 0.2648, 0.5411, 0.9356], ["O", 0.1961, 0.454, 0.5102], ["O", 0.3665, 0.7009, 0.4985], ["O", 0.4298, 0.9414, 0.0067], ["N", 0.6313, 0.5817, 0.0442], ["O", 0.806, 0.8456, 0.2177], ["Ti", 0.7826, 0.829, 0.8191], ["Zr", 0.968, 0.5693, 0.0348], ["O", 0.6152, 0.6781, 0.5175], ["Zr", 0.7877, 0.0297, 0.2627], ["O", 0.716, 0.1843, 0.5837], ["N", 0.0019, 0.0382, 0.5916], ["Zr", 0.5103, 0.9551, 0.8287], ["O", 0.8975, 0.7618, 0.6994], ["O", 0.7959, 0.0856, 0.0621], ["O", 0.3, 0.6514, 0.0929], ["O", 0.0256, 0.2091, 0.0416], ["O", 0.9445, 0.3074, 0.5625], ["O", 0.8295, 0.2373, 0.8414], ["Zr", 0.4885, 0.549, 0.4721], ["O", 0.4066, 0.2608, 0.6329], ["Zr", 0.726, 0.4461, 0.1625], ["Zr", 0.7136, 0.7525, 0.0803], ["O", 0.397, 0.2201, 0.3632], ["O", 0.4714, 0.8259, 0.6904], ["N", 0.3042, 0.1847, 0.0136], ["N", 0.1689, 0.7972, 0.6989], ["Zr", 0.2588, 0.3725, 0.6622], ["Zr", 0.0007, 0.2493, 0.2268], ["O", 0.8263, 0.6125, 0.1776], ["O", 0.5312, 0.7733, 0.1775], ["O", 0.2084, 0.5548, 0.7496], ["Zr", 0.1619, 0.9839, 0.6841], ["O", 0.0654, 0.5813, 0.3602], ["O", 0.9141, 0.5011, 0.8767], ["O", 0.7477, 0.4238, 0.6486], ["O", 0.0581, 0.3459, 0.3757], ["O", 0.6939, 0.6486, 0.7691], ["Zr", 0.5846, 0.8823, 0.5419], ["O", 0.3269, 0.9983, 0.8078], ["Zr", 0.5816, 0.2406, 0.686], ["Zr", 0.4627, 0.2903, 0.9646], ["O", 0.1245, 0.4425, 0.0062], ["N", 0.8852, 0.1729, 0.3666], ["N", 0.7141, 0.9065, 0.6793], ["Zr", 0.9067, 0.3736, 0.7421], ["O", 0.9085, 0.3967, 0.1513], ["N", 0.5889, 0.5019, 0.2806], ["Ti", 0.2811, 0.0167, 0.9776], ["O", 0.32, 0.036, 0.2029], ["O", 0.8477, 0.7328, 0.4778], ["O", 0.1332, 0.1309, 0.3412], ["O", 0.1995, 0.3269, 0.211], ["O", 0.9981, 0.8769, 0.3725], ["Ti", 0.1688, 0.7592, 0.0827], ["Zr", 0.0514, 0.6689, 0.76], ["Zr", 0.3659, 0.1126, 0.5088], ["Zr", 0.9848, 0.0303, 0.9948], ["O", 0.4095, 0.6515, 0.854], ["N", 0.2495, 0.9621, 0.5113], ["O", 0.8519, 0.7231, 0.9651], ["O", 0.411, 0.5162, 0.6351], ["N", 0.1121, 0.6747, 0.9435], ["N", 0.1454, 0.9323, 0.0602], ["O", 0.4635, 0.28, 0.1569], ["O", 0.5092, 0.0529, 0.6182], ["O", 0.0928, 0.3273, 0.7599], ["Zr", 0.4681, 0.5933, 0.1612], ["Ti", 0.0347, 0.1709, 0.4912], ["Ti", 0.3187, 0.2074, 0.2004], ["Zr", 0.1222, 0.9637, 0.2698], ["N", 0.9687, 0.5403, 0.6369], ["O", 0.6586, 0.3174, 0.0308], ["O", 0.8881, 0.9483, 0.8664], ["O", 0.8356, 0.4895, 0.4307], ["N", 0.4608, 0.9302, 0.3883], ["O", 0.1201, 0.08, 0.8654], ["Zr", 0.7695, 0.3051, 0.4666], ["Ti", 0.9961, 0.4737, 0.4829], ["N", 0.366, 0.4986, 0.3233], ["O", 0.0381, 0.7099, 0.1638], ["Ti", 0.7226, 0.1843, 0.9506], ["O", 0.6445, 0.8504, 0.9266], ["Zr", 0.3349, 0.6947, 0.6845], ["Zr", 0.782, 0.6113, 0.6068], ["O", 0.4282, 0.4718, 0.0165], ["O", 0.9699, 0.0386, 0.1881], ["O", 0.6863, 0.2853, 0.2848], ["O", 0.7331, 0.9545, 0.4353]]}, "run_times": ["r²SCAN and HSE06 on the channel's crystal in our DFT code (8 atoms): 26 s on 16 vCPUs (Intel Xeon).", "melt, quench and vibrations of the glass with PET-MAD, 6 runs (104 atoms): 1,707 to 2,319 s each on 4 vCPUs (AMD EPYC).", "r²SCAN relaxation of the glass in our DFT code, 6 runs (104 atoms): 176 to 435 s each on 16 vCPUs (AMD EPYC, Intel Xeon).", "levels of the glass in our DFT code, once with HSE06 and twice with dielectric-dependent PBE0, 6 runs (104 atoms): 239 to 404 s each on 16 vCPUs (AMD EPYC, Intel Xeon).", "melt and quench of the insulator on the channel with PET-MAD, 10 runs (215 atoms): 553 to 1,482 s each on 16 vCPUs (AMD EPYC, Intel Xeon).", "r²SCAN relaxation of the stack in our DFT code, 10 runs (215 atoms): 117 to 419 s each on 16 vCPUs (AMD EPYC, Intel Xeon)."]}